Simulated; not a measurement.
{"formula": "PdGeO4", "space_group": "C2/m", "property": "point defect", "of": {"defect": "Pd vacancy"}, "method": {"name": "HSE06 supercell at one k-point, with the atoms held where r²SCAN+rVV10 left them after a search in PBEsol, and corrected for its size", "program": "VASP 6.6.1, with our DFT code for the band gap and the permittivities, and pydefect 0.10.1 for the correction"}, "notes": ["Charges from +2 to −4 were calculated, in a supercell of 72 atoms whose images lie 9.9 Å apart. There, at one mean-value k-point, away from Γ, VASP relaxed 53 defect structures with PBEsol, and then, with r²SCAN+rVV10, the best at each charge that the defect held. A relaxation stops, often at its first step in the second functional, once it is predicted to gain under 4 meV more in the first or 8 meV in the second, and that gain is counted. One that runs out of steps may have up to 50 meV left. The size correction (after Kumagai and Oba) uses a static permittivity of 3.7 to 14.9 by axis.", "VASP then ran HSE06 on six of the defect's structures and on the perfect cell, with the atoms held. Those are the states that were stable in r²SCAN or might become so, and the hybrid hasn't tested any other charge. The valence-band top is the perfect cell's highest level, moved by r²SCAN's step from its k-point to the true top, and the gap of 3.1 eV is HSE06's by our DFT code.", "At a charge of −2 or above, the vacancy's holes can bond the anions around it in many ways. So further starting structures brought those anions together, or moved one towards the empty site. The most promising new structures, if any, were also relaxed in r²SCAN+rVV10, and count where it finds them clearly lower. A still lower one isn't ruled out.", "Each charge's spin was chosen at a k-point that splits degenerate levels, and in PBEsol unless another came close there, so a higher one may be the true one. Only the nearest neighbours are listed, so longer bonds may be left out.", "In such a compound of Pd, HSE06's gap may be too wide as well as too narrow, and the levels' depths err with it.", "The remaining notes are on the crystal's structure and ground state.", "In our tests on compounds of Rh, Ir, Pd, Pt or Au with oxygen or a halogen, the gap in r²SCAN+rVV10 was typically 30 to 50% narrower than HSE06's, which may itself be too wide."], "caution": "Some of these results are doubtful; see the notes after them.", "structure": {"cell": {"a": 8.943, "b": 2.937, "c": 5.132, "beta": 101}, "sites": [["Pd", "2a", 0, 0, 0], ["Ge", "2d", 0, 0.5, 0.5], ["O", "4i", 0.1097, 0, 0.3792], ["O", "4i", 0.3891, 0, 0.1441]], "relaxed_in": "r²SCAN+rVV10", "starting_structure": "a calculated one from the Alexandria database"}, "values": {"host_band_gap_eV": 3.11, "stable_charges": [1, 0, -2], "transition_levels": [{"charges": "+1/0", "above_valence_band_eV": 1.29, "below_conduction_band_eV": 1.82}, {"charges": "0/-2", "above_valence_band_eV": 2.53, "below_conduction_band_eV": 0.58}]}, "ground_state": {"method": "r²SCAN+rVV10", "program": "our DFT code", "energy_above_hull_meV_per_atom": 95, "magnetic_order": "none"}, "notes_on_the_results": {"notes": ["As the Fermi level rises through the gap, the defect's charge goes from +1 to 0, then −2. (+1/0) lies 1.29 eV above the valence-band top and 1.82 eV below the conduction-band bottom. (0/−2) lies 2.53 eV above the valence-band top and 0.58 eV below the conduction-band bottom. It takes more than one electron at once (negative U), and there the charge −1 lies 0.19 eV higher.", "Counting from the valence-band top, the study from r²SCAN+rVV10's energies, in the same gap, has (+2/+1) at 0.32 eV; (+1/0) at 1.19 eV; (0/−1) at 1.92 eV; (−1/−2) at 2.29 eV.", "At a charge of −2, with two unpaired electrons and 78% of the atoms' spin on four O and two Pd, its 6 nearest O (at first 2.00 Å away) move about 0.15 Å outwards. At a charge of 0, with two unpaired electrons and 77% of the atoms' spin on two O, one O atom nearby moves 1.8 Å, into the empty site, and then has 1 O at 1.30 Å. At a charge of +1, with one unpaired electron and 86% of the atoms' spin on three O, one O atom nearby moves 1.9 Å, into the empty site, and then has 2 O at 1.38 Å.", "At a charge of +1, HSE06 leaves a force of 1.4 eV/Å, net of any in the perfect cell, on an atom, so that state might gain up to some tenths of an eV by relaxing."], "on_the_method": {"known_error": "This sort of defect wasn't checked systematically, but donors' levels deeper than 0.1 eV were 0.3 eV from measured ones on average, and anion vacancies' 0.5 eV."}}, "run_times": {"this_property": ["Our DFT code, r²SCAN single point, 2 runs (6 atoms): 5 s (128 k-points) and 9 s (648 k-points) on 4 vCPUs (AMD EPYC).", "Our DFT code, r²SCAN single point with band energies, 3 runs (6 atoms, 128 k-points): from 6 s (bands at 45 k-points) to 8 s (bands at 235 k-points) on 4 vCPUs (AMD EPYC), summing to 20 s.", "Our DFT code, HSE06 single point with band energies (6 atoms, 128 k-points, bands at 4 k-points): 43 s on 16 vCPUs (AMD EPYC).", "Our DFT code, r²SCAN single point with band energies (6 atoms, 288 k-points, bands at 4 k-points): 7 s on 4 vCPUs (AMD EPYC).", "Our DFT code, r²SCAN DFPT Γ-point phonons, permittivity and Born charges with their ground state (6 atoms, 240 k-points, further k-points of its own for the field's response): 17 s on 16 vCPUs (AMD EPYC).", "pydefect, finite-size charge corrections, 52 runs: 2 to 4 s each on 4 vCPUs, summing to 2.1 min.", "Its runs, timed or not, include those on the perfect crystal, and the semilocal search for the defect's structures."]}}